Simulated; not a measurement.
{"formula": "TlBiPo2", "space_group": "R-3m", "property": "orbital make-up of the electronic states", "method": {"name": "r²SCAN+rVV10, with Löwdin's projections of the states", "program": "our DFT code", "known_error": "In our tests on 61 crystals, our DFT code and VASP agreed within 0.05 eV on a centre and 1 point on a share nine times in ten, but another choice of orbitals often changes a share by 10 to 60% of itself, and typically moves a centre by 0.1 eV, or by 0.3 for an early metal's d and 0.7 for a metal's p."}, "notes": ["Our DFT code projects the states on free atoms' orbitals, made orthogonal by Löwdin's method, and our own script averages over energy, so counts and shares are approximate.", "A shell's centre is the mean energy of the middle 80% of its filled states, over all its element's atoms, and its marks are the means around their 10% and 90% points. Its count includes its share of the bonds, so a formally empty shell has one too.", "Energies are from the valence-band top, and states are counted down to −17 eV. A shell may have gaps between its marks, so its centre is a mean and needn't be a level. Weight in a distant band can pull a mark far out, and the centre too.", "The shares of the highest filled and the lowest empty state are means over any states that are degenerate with them. Those within 0.3 eV can differ, since a flatter band nearby can outweigh that state.", "The rest of the states lies in shells that aren't named, such as most elements' outer s, or in no orbital, as between the atoms.", "These states are calculated without spin–orbit coupling, which would split Bi 6p, Po 6p and Tl 6p, and could mix or swap the make-up of the band edges.", "The remaining notes are on the crystal's structure and ground state.", "Nearly all the compounds of Po from which the hull is built are copies of like elements' compounds, so a missing competing phase is likelier than usual.", "Without spin–orbit coupling, the gap in r²SCAN+rVV10 of a compound of Pb, Bi or Po can be far wider than the real one, as it is in PbTe and Bi₂Te₃."], "caution": "Some of these results are doubtful; see the notes after them.", "values": {"filled_shells": {"Tl 6s": {"electrons_per_atom": 1.9, "centre_eV": -5.41, "lower_mark_eV": -6.1, "upper_mark_eV": -1.2}, "Tl 6p": {"electrons_per_atom": 1.2, "centre_eV": null, "lower_mark_eV": null, "upper_mark_eV": -1.1}, "Bi 6s": {"electrons_per_atom": 2.0, "centre_eV": -10.86, "lower_mark_eV": -13.2, "upper_mark_eV": -5.5}, "Bi 6p": {"electrons_per_atom": 2.7, "centre_eV": -3.21, "lower_mark_eV": -7.6, "upper_mark_eV": -1.7}, "Po 6p": {"electrons_per_atom": 4.2, "centre_eV": -2.2, "lower_mark_eV": -5.2, "upper_mark_eV": -0.7}}, "shares_within_0.3_eV_of_the_valence_band_top_percent": {"Po 6p": 66, "Tl 6s": 18, "Bi 6p": 9, "Tl 6p": 3, "Bi 6s": 1, "the rest": 3}, "shares_within_0.3_eV_of_the_conduction_band_bottom_percent": {"Bi 6p": 37, "Po 6p": 23, "Tl 6p": 20, "Tl 6s": 3, "Bi 6s": 1, "the rest": 15}, "shares_of_the_highest_filled_state_percent": {"Po 6p": 71, "Tl 6s": 23, "Bi 6p": 3, "Bi 6s": 1, "Tl 6p": 1, "the rest": 3}, "shares_of_the_lowest_empty_state_percent": {"Bi 6p": 47, "Tl 6p": 23, "Po 6p": 11, "the rest": 19}}, "structure": {"cell": {"a": 4.625, "c": 23.704}, "sites": [["Tl", "3a", 0, 0, 0], ["Bi", "3b", 0, 0, 0.5], ["Po", "6c", 0, 0, 0.2435]], "relaxed_in": "r²SCAN+rVV10", "starting_structure": "a guess, made by putting other elements into another crystal's structure, with its cell estimated from like compounds, by learned potentials and a fit to DFT's volumes"}, "ground_state": {"method": "r²SCAN+rVV10", "program": "our DFT code", "energy_above_hull_meV_per_atom": 0, "magnetic_order": "none"}, "notes_on_the_results": {"notes": ["Part of Tl 6p lies far down, among the s bands, which pull its lower mark down to −13.1 eV, and can pull its centre too, which comes out at −3.66 eV, so neither is given as a value.", "At the conduction-band bottom the band is so light that few k-points lie near it, so the shares within 0.3 eV of it may be off by 10 points.", "The remaining notes are on the crystal's structure and ground state.", "Spin–orbit coupling takes the ground state's density of states at the Fermi level from 0.00 to 0.04 per eV per atom."]}, "run_times": {"this_property": ["Our DFT code, r²SCAN+rVV10 single point with density of states (4 atoms, 8×8×8 k-mesh, 14×14×14 k-mesh for the density of states): 21 s on 16 vCPUs (Intel Xeon)."]}}